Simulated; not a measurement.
{"property": "adsorption energy", "adsorbate": "Hhfac", "adsorbate_name": "hexafluoroacetylacetone (enol)", "adsorbate_formula": "C5H2F6O2", "surface": "bare Cu(100)", "definition": "The energy of the slab with one adsorbate, less those of the relaxed clean slab and the free adsorbate, so that a negative one means binding. It has no zero-point, thermal or spin–orbit term.", "method": "Plane-wave PAW DFT, with a dipole correction and Gaussian smearing of 0.2 eV, extrapolated to none. r²SCAN+rVV10 relaxed the slabs at a cutoff of 570 eV with a shifted 2×2 mesh, and their energies are single points with a shifted 4×4 mesh. rev-vdW-DF2 and vdW-DF2 each relaxed the lowest structure and its references again, with no search of its own (so a looser form may be lower in it) and with the slab scaled to its own lattice, at 510 eV (570 for vdW-DF2). The free adsorbate is in a box, at Γ with 0.01 eV of smearing, relaxed from a conformer that the learned potential OrbMol chose. The DFT code's cutoffs are the middle of a smooth edge, and its single points have its search for lower electronic states. The slab's runs have no spin.", "slab": "The slab was cut from the bulk crystal, with 4 atomic layers. The lowest 2 are held at the bulk's places. Its cell has 64 Cu, and one adsorbate on one side, which is 0.99 per nm².", "search": "The learned potential PET-MAD with D3 and another learned potential proposed poses from 240 starts and 48 further moves. DFT took a few steps in 10 trials, and went on to relax 2. The search was for the whole molecule, and didn't look for its reactions, whose products may lie much lower. Starts were put in contact, so a barrier may lie between the gas and a structure here.", "known_errors": "Against 16 measured energies of NH₃ and small organic molecules on Cu, Ag, Au and Pt, r²SCAN+rVV10 failed our check. It missed them by 0.22 eV on average (31% of their mean), always binding too strongly, and changes between like cases by 0.22 eV (42%). The other methods' errors in the energies were 11% in rev-vdW-DF2, 34% in vdW-DF2 and 55% in RPBE (4 cases). None of those adsorbates had F. Against the RPA on its own structures, on Cu, Ru, Mo and TiN, r²SCAN+rVV10 bound molecules more strongly by 0.42 eV on average (44%, in 38 cases), and atoms and radicals by 0.45 eV (12%, in 17). rev-vdW-DF2 did so by 21% and 13%. In 70 random cases, two searches that were at least as thorough as this one differed by over 0.05 eV in five (by up to 1.2 eV, or about 50%), and in a sixth only one of them found a minimum with the molecule whole. So a lower structure is missed in a few per cent or more. In 25 cases, 1.3 to 2 times the area moved the energy by 0.02 eV on average (1%), and 0.19 at most. On ten metallic faces two more held layers moved CO's and O's energies by 0.06 eV on average (2%), and by 0.13 at most.", "adsorption_energy_eV": {"r²SCAN+rVV10": -1.6, "rev-vdW-DF2": -0.96, "vdW-DF2": -0.39}, "agreement": "The 3 functionals agree on the sign. They span 1.21 eV, or 76% of r²SCAN+rVV10's value.", "log10_of_the_desorption_rate_per_s": {"about": "Only an estimate, which takes the binding energy for the barrier. Its prefactor of 1e16 per second is assumed, and could be off by two or three powers of ten. Each 0.1 eV of error in the energy is about another, and r²SCAN+rVV10 mostly binds too strongly, so the true rate is probably higher, and may lie outside the range. A reaction may come first.", "150 °C": {"r²SCAN+rVV10": -3, "range_over_the_functionals": [-3, 11]}, "300 °C": {"r²SCAN+rVV10": 2, "range_over_the_functionals": [2, 13]}}, "in_r²SCAN+rVV10": {"geometry": {"about": "A bond here is a distance within 0.4 Å of the sum of two covalent radii, or 0.3 Å with H.", "binding": "3 of its C are each bonded to 1 Cu of the surface; 2 of its O are each bonded to 1 Cu of the surface.", "bonds_to_the_surface": {"adsorbate C (which had bonds to 2 C and 1 O) to surface Cu": {"ang": [2.0, 2.28], "bond_index_ICOBI": [0.35, 0.13]}, "adsorbate O (which had bonds to 1 C) to surface Cu": {"ang": [1.98], "bond_index_ICOBI": [0.18]}, "adsorbate O (which had bonds to 1 C and 1 H) to surface Cu": {"ang": [2.08], "bond_index_ICOBI": [0.14]}, "adsorbate C (which had bonds to 2 C and 1 H) to surface Cu": {"ang": [2.24], "bond_index_ICOBI": [0.15]}}, "height_of_its_lowest_C_over_the_outermost_Cu_ang": 1.94, "its_most_changed_bonds_free_and_adsorbed_ang": {"C–O": [[1.307, 1.441], [1.233, 1.319]], "C–C": [[1.363, 1.466], [1.428, 1.391], [1.541, 1.52], [1.518, 1.512]], "O–H": [[1.011, 0.99]]}, "largest_move_in_the_slab_but_for_H_ang": {"Cu": 0.19}, "shortest_distance_to_its_periodic_images_ang": 2.97}, "parts_of_the_energy_eV": {"straining_the_slab": 0.17, "straining_the_adsorbate": 2.07, "between_its_periodic_images_without_the_slab": -0.02, "joining_the_two_in_those_shapes": -3.82}, "rVV10's_term_within_the_whole_eV": -0.73, "bader_charges_e": {"net_on_the_adsorbate's_atoms": -1.06, "at_its_closest_bonds_before_and_after": {"adsorbate O (which had bonds to 1 C)": [-1.15, -1.19], "adsorbate O (which had bonds to 1 C and 1 H)": [-1.16, -1.13], "adsorbate C (which had bonds to 2 C and 1 H)": [0.01, -0.12], "adsorbate C (which had bonds to 2 C and 1 O)": [0.7, 0.34]}}, "dipole_of_the_free_adsorbate_debye": 0.79, "work_function_clean_and_covered_eV": [4.66, 5.02], "d_band_centre_of_the_clean_site_from_the_fermi_level_eV": {"Cu": -2.5}, "structure": {"about": "In Å, from the slab's nearest atom, with z along the outward normal.", "cell_ang": [[10.07, 0.0, 0.0], [0.0, 10.07, 0.0], [0.0, 0.0, 26.0]], "adsorbate": ["O -0.18 -0.48 1.91", "C -0.18 -1.78 2.14", "C 0.95 -2.59 2.10", "C 2.31 -2.08 1.85", "O 2.42 -0.65 1.95", "C 3.32 -2.68 2.80", "F 3.29 -4.03 2.77", "F 3.10 -2.31 4.08", "F 4.58 -2.30 2.51", "C -1.40 -2.29 2.88", "F -1.46 -3.63 2.95", "F -1.40 -1.82 4.14", "F -2.56 -1.87 2.32", "H 0.87 -3.60 2.46", "H 1.52 -0.31 2.17"], "nearest_atoms_of_the_slab": ["Cu 0.00 0.00 0.00", "Cu 2.61 -2.66 -0.04", "Cu 2.64 -0.05 -0.03", "Cu 0.02 -2.69 0.06", "Cu -2.50 -2.62 -0.13", "Cu 5.09 -2.60 -0.12", "Cu -2.49 -0.06 -0.12", "Cu 0.06 -5.16 -0.13", "Cu 2.58 -5.16 -0.13", "Cu 5.13 -0.07 -0.14", "Cu -2.46 -5.13 -0.11", "Cu 5.10 -5.13 -0.12", "Cu 0.06 2.47 -0.12", "Cu 2.57 2.45 -0.12", "Cu 1.30 -1.35 -1.78"]}}, "as_the_other_functionals_relaxed_it": {"rev-vdW-DF2": {"lattice_longer_by_percent": 1.3, "bond_from_its_C_to_Cu_ang": 2.02}, "vdW-DF2": {"lattice_longer_by_percent": 5.4, "binding": "1 of its C is bonded to 1 Cu of the surface; 2 of its O are each bonded to 1 Cu of the surface.", "bond_from_its_C_to_Cu_ang": 2.1}}, "orbital_levels_from_the_vacuum_eV": {"about": "An empty level within 1.2 eV of the vacuum is left out.", "r²SCAN+rVV10": {"free_adsorbate": {"highest_filled": -7.6, "lowest_empty": -3.84}}}, "runs_below": "They are those on the slab with its adsorbate, and any that ran out of memory. The references' had like inputs, and are left out with their warnings. The first steps were stopped after six on purpose, which the DFT code can call a failure.", "run_times": ["relaxations with a learned potential, and not DFT (79 atoms): 59 s on one shared H100.", "search for poses with the learned potential PET-MAD-S 1.6.0 and D3 (79 atoms): 1,394 s on 16 vCPUs (Intel Xeon).", "r²SCAN+rVV10 first steps from several poses in the DFT code, 3 runs (79 atoms): 429 to 1,491 s each on 8 vCPUs (AMD EPYC, Intel Xeon).", "r²SCAN+rVV10 relaxation (79 atoms): 442 s on 8 vCPUs (Intel Xeon).", "r²SCAN+rVV10 single point (79 atoms): 501 s on 16 vCPUs (AMD EPYC).", "rev-vdW-DF2 relaxation (79 atoms): 721 s on 8 vCPUs (Intel Xeon).", "rev-vdW-DF2 single point (79 atoms): 70 s on 16 vCPUs (AMD EPYC).", "vdW-DF2 relaxation (79 atoms): 247 s on 8 vCPUs (AMD EPYC).", "vdW-DF2 single point (79 atoms): 342 s on 16 vCPUs (Intel Xeon)."]}